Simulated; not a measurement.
{"formula": "V8Ru", "space_group": "I4/mmm", "property": "relaxed structure and formation energy", "method": {"name": "r²SCAN", "program": "dft", "known_error": "On alloys and other crystals with few anions or none in our tests, it missed measured formation enthalpies by 0.05 eV per atom and volumes by 1.5% on average. Its competing phases and elements may have used one too. Put on one zero, their energies agreed within 0.13 meV per atom in nine of ten, but about one magnetic run in fifty ended in another state."}, "notes": ["A learned potential took the relaxation's first steps, and DFT finished it. No distortion of lower symmetry was looked for, except any that an order of spins or orbitals brings, so the crystal may be unstable against one.", "The hull is built from a list of measured and predicted phases of these elements, in the same method. Most of those were relaxed by a learned potential and then loosely by DFT, which in a few left the potential's cell as it was.", "In our tests the cohesive energies of 22 transition metals missed by 0.4 eV per atom on average, and a compound carries its elements' errors in proportion.", "The states at the Fermi level are averaged over about 0.1 eV.", "A label such as V1 counts that element's sites, in the structure's order.", "The formation energy is relative to bcc V and hcp Ru.", "Our list of phases has no other structure of this formula, so none was compared."], "values": {"formation_energy_eV_per_atom": -0.173, "energy_above_hull_meV_per_atom": 3, "cohesive_energy_eV_per_atom": 5.02, "band_gap_eV": 0.0, "states_at_fermi_level_per_eV_per_atom": 1.28, "unenhanced_sommerfeld_coefficient_mJ_per_K2_per_mol_of_atoms": 3.03, "density_g_per_cm3": 7.12, "volume_Å3_per_atom": 13.18, "magnetic_order": "none", "dimensions_of_bonding": 3, "is_polar": false, "nearest_neighbours_Å": {"V–V": 2.56, "V–Ru": 2.58}, "neighbours": {"V1": "12 V (6 at 2.57 to 2.59 and 6 at 2.96 to 2.99 Å) and 2 Ru at 2.58 Å", "V2": "13 V (8 at 2.56 to 2.59 and 5 at 2.95 to 2.98 Å) and 1 Ru at 3.00 Å", "Ru": "12 V (8 at 2.58 and 4 at 3.00 Å) and 2 Ru at 2.96 Å"}, "lowest_mixture_of_other_formulas": [{"formula": "V7Ru", "space_group": "I4/mmm", "share_of_atoms": 0.889, "formation_energy_eV_per_atom": -0.198, "structure_is_from": "Alexandria"}, {"formula": "V", "share_of_atoms": 0.111}], "energy_above_that_mixture_meV_per_atom": 3}, "structure": {"cell": {"a": 8.951, "c": 2.962}, "sites": [["V", "8h", 0.3329, 0.3329, 0], ["V", "8i", 0.3349, 0, 0], ["Ru", "2a", 0, 0, 0]], "relaxed_in": "r²SCAN", "before_relaxation": {"source": "a calculated one from the Open Quantum Materials Database", "space_group": "I4/mmm", "cell": {"a": 8.946, "c": 2.962}, "sites": [["V", "8h", 0.3326, 0.3326, 0], ["V", "8i", 0.3345, 0, 0], ["Ru", "2a", 0, 0, 0]]}}, "notes_on_the_results": {"notes": ["The relaxed crystal is itself among the listed phases, one from OQMD.", "Weak moments appear on a coarse mesh of k-points, but not on the finest."]}, "run_times": {"relaxation_and_ground_state": ["The learned potential PET-OMat, first guess at the structure, which DFT may not use (9 atoms): 7 s on 4 vCPUs (Intel Xeon).", "r²SCAN single point, 15 runs: from 6 s (9 atoms, 375 k-points, light settings) to 38 s (18 atoms, 160 k-points, spin-polarised, light settings) on 4 vCPUs (AMD EPYC), summing to 5.2 min.", "r²SCAN single point, 10 runs (spin-polarised, light settings): from 13 s to 80 s (both of those: 18 atoms, 160 k-points) on 16 vCPUs, summing to 5.9 min.", "r²SCAN relaxation, 4 runs (9 atoms): from 13 s (375 k-points, spin-polarised, 5 steps) to 45 s (768 k-points, spin-polarised, 9 steps) on 16 vCPUs (AMD EPYC), summing to 1.7 min.", "r²SCAN single point with band energies (9 atoms, 375 k-points, bands at 230 k-points): 7 s on 16 vCPUs (AMD EPYC).", "Together these used 2.4 vCPU-hours."]}}